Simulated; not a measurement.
{"formula": "BaRuO3", "space_group": "Pm-3m", "property": "magnetic moments under pressure", "method": {"name": "r²SCAN, from cells of slightly less and more volume with the shape and atoms relaxed, at 0 K", "program": "dft", "known_error": "In our tests of r²SCAN on three strongly magnetic metals, the net moment's fall with pressure was within 12% of the measured one in two of them, but three times too small in YFe₂, and in 29 crystals whose d ln m/d ln V was 1 or more, another meta-GGA found no magnetic order in half, and typically differed by a factor of two in the rest."}, "notes": ["The remaining notes are on the crystal's structure and ground state.", "Without a U, r²SCAN can turn an insulating oxide or halide with moments into a metal.", "r²SCAN can give a metal moments that are too large, or that the real one lacks, and can choose the wrong order."], "caution": "Some of these results are doubtful; see the notes after them.", "structure": {"cell": {"a": 4.02}, "sites": [["Ba", "1a", 0, 0, 0], ["Ru", "1b", 0.5, 0.5, 0.5], ["O", "3c", 0, 0.5, 0.5]], "relaxed_in": "r²SCAN", "starting_structure": "a calculated one from the Open Quantum Materials Database"}, "values": {"log_moment_slope_with_log_volume": null, "hydrostatic_bulk_modulus_GPa": 175}, "ground_state": {"method": "r²SCAN", "program": "dft", "energy_above_hull_meV_per_atom": 32, "magnetic_order": "ferromagnetic"}, "notes_on_the_results": {"notes": ["With 2% less and more volume (steps of 0.02 in ln V), and the shape and atoms relaxed, in the same magnetic order, the pressure changes by +3.59 and −3.41 GPa, which is a bulk modulus of 175 GPa.", "The integral of the spin density's size, which is 0.46 μB per atom, changes by −2.34% when squeezed and by +0.78% when stretched. Those make no single slope, as where the spin state changes. The squeezed side alone gives a d ln m/d ln V of 1.17 and the stretched side 0.39, and neither counts as a result.", "The remaining notes are on the crystal's structure and ground state.", "The crystal's relaxation began in space group Pnma with 20 atoms in the primitive cell, and ended within 0.03 Å of the higher symmetry of space group Pm-3m.", "The crystal lies 32 meV per atom above another structure of this formula, one from the Materials Project in space group P6_3/mmc.", "The ground state leaves out spin–orbit coupling, which is strong on Ru, and can change or remove the moments, and with them the order and any gap."]}, "run_times": {"this_property": ["r²SCAN relaxation in a fixed cell, 5 runs (20 atoms, 360 k-points, spin-polarised, 1 step): 17 to 33 s each on 16 vCPUs (Intel Xeon), summing to 2.1 min."]}}